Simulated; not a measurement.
{"formula": "Ca2LaAg6", "space_group": "P6/mmm", "property": "optical response and colour of a metal", "method": {"name": "r²SCAN", "program": "dft", "known_error": "In our tests on 21 metals, its reflectance near 633 nm missed the measured one by 4 percentage points in the median, but by 19 to 28 in copper, TiN and AuAl₂, and in an earlier test by 38 in VN."}, "notes": ["The spectrum is that of independent particles, without local fields or spin–orbit coupling. The free electrons' damping isn't calculated, but taken as 0.1 eV. The transitions between bands are smeared by 0.1 eV, and their lifetimes, which would smooth peaks and dips, are left out.", "A reflectance is a flat surface's at normal incidence, and the colour is that of its mirror reflection in daylight. They and ε are means over polarisations. The film is free-standing and has that mean ε, and the sunlight is AM1.5G. The sphere is far smaller than the wavelength, and a value for a range is a mean over photon energy.", "r²SCAN puts the filled d bands of Ag too high, so any transitions from them begin too low, in a true metal by some tenths of an eV. r²SCAN misplaces the f levels of La, so the transitions from or to them are unreliable.", "The lowest plasmon is taken as the first energy at which ε₁ rises through zero with an ε₂ under 2, or under 5 if that zero is sharp. The strongest peak of energy loss can lie far higher. Over 8 eV ε₁ often grazes zero, so the plasmon can be many eV wide, and another zero could have counted. Its energy hasn't been tested against measurement."], "structure": {"cell": {"a": 8.226, "c": 3.669}, "sites": [["Ca", "2c", "1/3", "2/3", 0], ["La", "1a", 0, 0, 0], ["Ag", "6k", 0.3351, 0, 0.5]], "relaxed_in": "r²SCAN", "starting_structure": "a calculated one from the Alexandria database"}, "values": {"unscreened_plasma_energy_of_free_electrons_eV": 4.28, "least_unscreened_plasma_energy_over_polarisations_eV": 4.03, "polarisation_of_plasmon_and_onset": "none, as they are those of the mean ε", "lowest_plasmon_eV": 9.35, "interband_onset_eV": null, "reflectance_percent": {"450 nm": 58, "550 nm": 66, "633 nm": 72, "650 nm": 72}, "permittivity_at_633_nm": {"ε1": -13, "ε2": 11}, "interband_ε2": {"0.5 eV": 83, "0.75 eV": 28, "1 eV": 23, "1.25 eV": 18, "1.5 eV": 18, "2 eV": 9.7, "3 eV": 5.2, "5 eV": 4.2}, "plasmonic_quality_−ε1/ε2_at_633_nm": 1.2, "colour_CIELAB": {"L*": 85, "a*": 1, "b*": 8, "C*": 8}, "sunlight_absorbed_by_an_opaque_piece_percent": 31, "daylight_through_a_10_nm_film_percent": 43, "width_of_hyperbolic_range_eV": 0.0, "absorption_of_a_small_sphere_in_water_um2_per_um3": {"400 to 700 nm": 35, "700 to 1350 nm": 5.6}, "mean_interband_ε2_from_800_to_2500_nm": 28}, "ground_state": {"method": "r²SCAN", "program": "dft", "energy_above_hull_meV_per_atom": 29, "magnetic_order": "none"}, "notes_on_the_results": {"notes": ["The free electrons' plasma energy is 4.28 eV (4.4 across c and 4.0 along c). The mean ε₁ first rises through zero at 4.10 eV, but with an ε₂ of 3.3 that is too damped to count as a plasmon. With such a loss a zero counts only if its width is under a fifth of its energy, and this one's width is 2.79 eV. The lowest zero that is sharp, or has little loss, is the plasmon at 9.35 eV.", "Up to 8 eV, the mean ε₂ of the transitions between bands has a local peak of 4.7 at 5.4 eV. It is already over 1 at 0.3 eV, the lowest energy that is looked at, so no onset is given. A clear window, in which it stays under 1 just above the plasmon, is looked for only where the plasmon lies under 5 eV.", "At 633 nm, by axis, ε is −15 + 12i across c and −8.3 + 9.4i along c. Depending on the polarisation, it reflects 75% across c and 65% along c, a contrast of 10 points.", "Between 0.5 and 5 eV, a small sphere of it in water absorbs with its most prominent peak at 3.28 eV, where its cross-section for each volume is 91 μm² per μm³ and ε is −2.7 + 3.1i. The sphere's plasmon needs ε₁ near −3.5 and a small ε₂.", "From 5.33 eV to 5.79 eV, ε₁ is negative for one polarisation and positive for another, and that is the widest of several such stretches. But to count as hyperbolic it has to be larger in size than ε₂ in both, and no such range is 0.05 eV wide. Within that stretch it comes nearest at 5.52 eV, where ε is −0.77 + 4.8i across c and 0.45 + 4.0i along c."]}, "run_times": {"this_property": ["r²SCAN single point with independent-particle optics (9 atoms, 324 k-points, 157 bands, k·p interpolation between the k-points): 87 s on 4 vCPUs (AMD EPYC)."]}}